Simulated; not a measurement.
{"formula": "NiAlIrO6", "space_group": "P-31c", "property": "a calculation that gave no result", "of": {"calculation": "magnetocrystalline anisotropy", "settings": {"functional": "r2SCAN", "self-consistent": false}}, "method": {"name": "magnetocrystalline anisotropy, for the crystal as relaxed in r²SCAN+U (U = 2.4 eV on Ni)", "program": "dft"}, "notes": ["The remaining notes are on the crystal's structure and ground state.", "The magnetic orders were compared without spin–orbit coupling, which is strong on Ir, and can change which is lowest.", "r²SCAN+U can choose the wrong magnetic order, or give one to a crystal that really has none."], "caution": "The crystal's structure or ground state is in some doubt; see the notes after the results.", "structure": {"cell": {"a": 4.904, "c": 8.55}, "sites": [["Ni", "2b", 0, 0, 0], ["Al", "2c", "1/3", "2/3", 0.25], ["Ir", "2d", "2/3", "1/3", 0.25], ["O", "12i", 0.0032, 0.3526, 0.1307]], "relaxed_in": "r²SCAN+U (U = 2.4 eV on Ni)", "starting_structure": "a calculated one from the Alexandria database"}, "ground_state": {"method": "r²SCAN+U", "program": "dft", "energy_above_hull_meV_per_atom": 114, "magnetic_order": "ferrimagnetic"}, "notes_on_the_results": {"notes": ["The anisotropy is not settled, since the spins' response to spin–orbit coupling comes out unstable. An unstable response may be the method's fault, or the calculated collinear order may be no minimum.", "The remaining notes are on the crystal's structure and ground state.", "The crystal comes out as a metal with its U, which suits insulators: a U favours moments, and an order of charges or orbitals that would open a gap can be missed."]}, "run_times": {"this_calculation": ["r²SCAN single point with force-theorem magnetic anisotropy, stopped by an error, 3 runs (18 atoms, 320 k-points, spin-polarised): 38 to 60 s each on 16 vCPUs (AMD EPYC), summing to 2.3 min."]}}